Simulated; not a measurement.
{"formula": "Tl2Hg2ZrCl6", "space_group": "C2/m", "property": "relaxed structure and formation energy", "method": {"name": "r²SCAN+rVV10", "program": "our DFT code"}, "notes": ["The values with spin–orbit coupling rest on a further run, with no atom moved. All the others leave it out. In our tests on six compounds, our DFT code and VASP differed by 0.01 eV per atom on average in the coupling's effect on the formation energy.", "The hull is built from a list of measured and predicted phases of these elements, in the same method. Most of those were relaxed by a learned potential and then loosely by DFT, which in a few left the potential's cell as it was.", "In our tests the cohesive energies of 22 transition metals missed by 0.4 eV per atom on average, and a compound carries its elements' errors in proportion.", "Without spin–orbit coupling, which lowers free atoms of Tl, Pb, Bi and Po, the cohesive energy is too high.", "A label such as Cl1 counts that element's sites, in the structure's order.", "Our list of phases has no other structure of this formula, so none was compared.", "The gap of a halide in r²SCAN+rVV10 is typically 25 to 35% too narrow, by our tests.", "With spin–orbit coupling a gap in r²SCAN+rVV10 is usually too narrow, so it needn't be nearer the real one than the gap without."], "caution": "Some of these results are doubtful; see the notes after them.", "values": {"formation_energy_eV_per_atom": -1.391, "energy_above_hull_meV_per_atom": 101, "cohesive_energy_eV_per_atom": 3.21, "band_gap_eV": 1.94, "gap_is_direct": true, "least_direct_gap_eV": 1.94, "density_g_per_cm3": 5.68, "volume_Å3_per_atom": 29.61, "magnetic_order": "none", "formation_energy_with_spin_orbit_eV_per_atom": -1.344, "band_gap_with_spin_orbit_eV": 1.78, "least_direct_gap_with_spin_orbit_eV": 1.78, "dimensions_of_bonding": 3, "is_polar": false, "nearest_neighbours_Å": {"Zr–Cl": 2.47, "Tl–Cl": 3.06, "Hg–Cl": 3.44}, "neighbours": {"Tl": "6 Cl (2 at 3.06, 2 at 3.21 and 2 at 3.59 Å) and 2 Hg at 3.46 Å", "Hg": "6 Cl (2 at 3.44, 2 at 3.47 and 2 at 3.54 Å) and 2 Tl at 3.46 Å", "Zr": "6 Cl (4 at 2.47 and 2 at 2.48 Å) [ZrCl₆ octahedron]", "Cl1": "1 Zr at 2.48 Å, 2 Tl at 3.21 Å and 2 Hg at 3.47 Å", "Cl2": "1 Zr at 2.47 Å, 2 Tl at 3.06 and 3.59 Å and 2 Hg at 3.44 and 3.54 Å"}, "shortest_distances_of_other_pairs_Å": {"Hg–Hg": 3.83}, "lowest_mixture_of_other_formulas": [{"formula": "Tl2ZrCl6", "space_group": "P2_1/c", "share_of_atoms": 0.818, "formation_energy_eV_per_atom": -1.823, "structure_is_from": "Alexandria"}, {"formula": "Hg", "share_of_atoms": 0.182}], "energy_above_that_mixture_meV_per_atom": 101}, "structure": {"cell": {"a": 6.717, "b": 15.194, "c": 6.903, "beta": 112.4}, "sites": [["Tl", "4g", 0, 0.3232, 0], ["Hg", "4h", 0, 0.3104, 0.5], ["Zr", "2a", 0, 0, 0], ["Cl", "4i", 0.3961, 0, 0.1969], ["Cl", "8j", 0.0358, 0.116, 0.7652]], "relaxed_in": "r²SCAN+rVV10", "before_relaxation": {"source": "a calculated one from the Alexandria database", "space_group": "C2/m", "cell": {"a": 7.652, "b": 13.901, "c": 7.879, "beta": 93.49}, "sites": [["Tl", "4g", 0, 0.3316, 0], ["Hg", "4h", 0, 0.3241, 0.5], ["Zr", "2a", 0, 0, 0], ["Cl", "4i", 0.2834, 0, 0.1764], ["Cl", "8j", 0.1184, 0.1279, 0.8164]]}}, "notes_on_the_results": {"notes": ["DFT reaches this structure both by itself and after a learned potential has taken the relaxation's first steps. No distortion of lower symmetry was looked for, except any that an order of spins or orbitals brings, so the crystal may be unstable against one.", "The crystal's relaxation moved far from the starting structure.", "Through its 6 Cl, Tl shares edges with 3 Tl, 4 Hg and 3 Zr, and corners with 4 Hg. Through its 6 Cl, Hg shares edges with 4 Tl, 3 Hg and 2 Zr, and corners with 4 Tl and 2 Zr. Through its 6 Cl, Zr shares edges with 6 Tl and 4 Hg, and corners with 4 Hg.", "The crystal's strongest bonds, judged by their lengths, formed layers before its relaxation, and now form a three-dimensional network. A bond that joins them, Hg–Cl, has shortened from 3.77 to 3.44 Å.", "The formation energy is relative to hcp Tl, solid Hg, ω-Zr (lower in r²SCAN+rVV10 than its usual form) and Cl₂ molecules.", "No moments survive from a start with parallel spins.", "The band gap is direct, at Γ."], "on_the_method": {"known_error": "On compounds with a large volume per atom in our tests, it missed measured formation enthalpies by 0.06 eV per atom and volumes by 1.7% on average. Its competing phases and elements may have used any of our builds. Put on one zero, their energies agreed within 0.13 meV per atom in nine of ten, but about one magnetic run in fifty ended in another state."}}, "run_times": {"relaxation_and_ground_state": ["The learned potential PET-MAD, first guess at the structure, which DFT may not use (11 atoms): 21 s on 4 vCPUs (Intel Xeon).", "Our DFT code, r²SCAN+rVV10 single point, 3 runs (11 atoms): from 20 s (3×3×3 k-mesh) to 39 s (3×3×3 k-mesh, spin-polarised) on 4 vCPUs (Intel Xeon), summing to 87 s.", "Our DFT code, r²SCAN+rVV10 relaxation, 5 runs (11 atoms): from 7 s (3×3×3 k-mesh, 2 steps) to 30 s (30 k-points, 11 steps) on 16 vCPUs (Intel Xeon), summing to 83 s.", "Our DFT code, r²SCAN+rVV10 single point with band energies (11 atoms, 36 k-points, bands at 79 k-points): 13 s on 16 vCPUs (Intel Xeon).", "Our DFT code, r²SCAN+rVV10 single point with band energies (11 atoms, 36 k-points, bands at 5 k-points): 12 s on 4 vCPUs (Intel Xeon).", "Our DFT code, r²SCAN+rVV10+SOC single point with band energies, 2 runs (11 atoms, 3×3×3 k-mesh): 12 s (bands at 9 k-points) and 14 s (with a search for the band edges over many further k-points) on 16 vCPUs (Intel Xeon).", "Together these used 41 vCPU-minutes."]}}